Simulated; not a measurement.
{"title": "First ligand exchange, on hydroxylated wurtzite ZnO(10-10), with 3.0 terminal OH, 3.0 bridging OH and 3.0 H₂O per nm²: Ti(OiPr)₄ binds at O–H and loses OiPr as iPrOH", "sort": "first ligand exchange", "process": "Steps of this sort occur in a precursor's half-cycle of atomic layer deposition. These molecules and this surface are one of many combinations that were calculated for comparison, and need not be a working process.", "equation": "O–H* + Ti(OiPr)₄ → O–Ti(OiPr)₃* + iPrOH", "notation": "A star marks what is bound to the surface. OiPr is isopropoxo.", "surface": "hydroxylated wurtzite ZnO(10-10), with 3.0 terminal OH, 3.0 bridging OH and 3.0 H₂O per nm²", "molecules": ["Ti(OiPr)₄, tetraisopropoxotitanium (TTIP)", "iPrOH, isopropanol"], "series": [{"series": "on several surfaces: Ti(OiPr)₄ binds at X–H and loses OiPr as iPrOH", "what_changes": "the surface", "here": "hydroxylated wurtzite ZnO(10-10), with 3.0 terminal OH, 3.0 bridging OH and 3.0 H₂O per nm²"}, {"series": "on hydroxylated wurtzite ZnO(10-10), with 3.0 terminal OH, 3.0 bridging OH and 3.0 H₂O per nm²: TiL₄ binds at O–H and loses L as HL", "what_changes": "the ligand L", "here": "OiPr"}], "method": {"slab": "The slab was cut from the bulk crystal, with 4 bilayers, of which the lowest 2 are held. Water was partly split on it, at places that were sought with the learned potential PET-MAD and ranked in r²SCAN+rVV10. Its back has the same ending, which is held too. The cell has r²SCAN+rVV10's own lattice constants. For this record DFT relaxed all but the 88 held atoms of the slab's 176 (Zn₆₄H₃₂O₈₀), in a periodic cell of 12.90 by 10.39 Å at 90° (1.34 nm²) that is 32.5 Å high.", "dft": "Plane-wave PAW DFT in our DFT code, with a cutoff of 540 eV (around which the plane waves fade out), the Γ point alone, Gaussian smearing of 0.01 eV and a dipole correction. Each gas is one molecule in a box, at the same cutoff. Structures were converged on r²SCAN+rVV10's own forces, to 0.03 eV/Å unless a doubt says otherwise, by our optimiser, in which a learned potential only chooses the next point. Each energy is then a single point with a search for lower electronic states, magnetic ones included. The values in HSE06-D3(BJ), rev-vdW-DF2, RPBE and ωB97M-V are such single points on r²SCAN+rVV10's structures, and not those methods' own minima or saddles. RPBE has no dispersion term, so can put a state that dispersion binds, as it does a large adsorbed molecule, far too high.", "search": "Paths were searched with the potential PET-MAD (PET-MAD-S 1.6, learned from r²SCAN without spin), with D3(BJ) added. From 30 choices of reacting atoms it relaxed 275 poses with the bonds half made, tried to climb from 35 of them to saddles, and drove the bonds from 20 other starts, and found 15 paths, repeats included. The choices were of these sorts: at an OH bonded to one Zn, with that group's own hydrogen; at an OH₂ bonded to one Zn, with that group's own hydrogen; at an OH bonded to three Zn, with that group's own hydrogen; at an OH₂ bonded to one Zn, with the proton of a neighbour, an OH bonded to one Zn; at an OH bonded to three Zn, with the proton of a neighbour, an OH bonded to one Zn; at an OH bonded to one Zn, with the proton of a neighbour, an OH bonded to three Zn; at an OH bonded to one Zn, with the proton of a neighbour, an OH₂ bonded to one Zn; at an OH₂ bonded to one Zn, with that group's own hydrogen, from a start that also touches an O atom bonded to three Zn; and 4 more. A second learned potential made 192 further searches for saddles and relaxed 200 poses of the adsorbed gas. The path that is given began as the second potential's proposal. 7 of the lowest paths were then tried in DFT. The record gives one that runs downhill from the gas if there is one, and otherwise the lowest, preferring those without side reactions. Each saddle has a negative curvature in DFT, and was followed down on both sides. A lower path, or another reaction altogether, may exist. Any barrier between the gas and the path's start wasn't searched for in DFT.", "zero_point_terms": "They are harmonic, from the vibrations of 15 atoms at and around the reacting bonds, with all the others held. Each is for r²SCAN+rVV10's own states, and needn't suit a method whose value is between others. None is given for a value whose free molecule isn't wholly among those atoms.", "warnings": "The optimiser's points go through the program's interface for dynamics, which can warn of a trajectory's energy whenever the search jumps to an unrelated structure. A real change of electronic state at a given structure shows against its single point, and is then listed as a doubt."}, "known_errors": ["This sort of step missed our check against measurements. Against 4 measured apparent activation energies, of silanes with silica's OH and of water with Al–CH₃, with zero-point terms added, r²SCAN+rVV10 was off by 0.27 eV on average (31% of their mean size), and too low in 2. On the same structures the error was 0.26 eV (30%) in HSE06-D3(BJ), 0.28 eV (33%) in rev-vdW-DF2, 0.48 eV (56%) in RPBE. Of 5 differences over 0.3 eV between those cases, r²SCAN+rVV10 had the right sign in 3, and was off by 0.45 eV (55%) on average. One reference was measured in supercritical CO₂, and one is our slope through two measured rates. No barrier of a metal precursor, or on a nitride, was checked. As a rough test of energies, one molecule's ligand exchanges in r²SCAN+rVV10 released this share of a whole cycle's measured heat, which includes the film's condensation: 72% for Al₂O₃.", "In 97 random steps of this kind, searched with one potential, a second search with twice the tries found a path more than 0.1 eV lower, or one with no barrier, in 16, where barriers averaged 0.9 eV. Three slower ones hadn't ended, and neither search can find a mechanism that wasn't among its routes.", "On our structures, mostly of non-metals, VASP's single points repeated 133 of r²SCAN+rVV10's barriers to 0.008 eV on average (1% of their mean size), and 159 reaction energies to 0.012 eV (1%). A finer k-mesh moved such values by under 0.01 eV on average (under 1%), and by 0.17 eV at most.", "Energies are electronic ones, extrapolated to no smearing, with no zero-point, thermal or entropy terms and no spin–orbit coupling. They hold for this slab and coverage, and the slab's size wasn't varied for this case."], "doubts": ["Some of these results are doubtful; see the notes after them."], "reacting_bonds": {"site_and_mechanism": "at an OH bonded to one Zn, with the proton of a neighbour, an OH bonded to three Zn", "bonds_to_form": ["H154–O192", "Ti177–O164"], "bonds_to_break": ["O137–H154"], "bonds_free_to_break_or_stay": ["Ti177–O192"]}, "outcome": "One saddle was found on the path. The path's largest rise is from the adsorbed complex to the products apart.", "values": [{"quantity": "barrier", "definition": "The energy of the saddle less that of the adsorbed complex. The path itself starts 0.11 eV above the latter, and no barrier between those two was calculated.", "eV": {"r²SCAN+rVV10": 0.23, "HSE06-D3(BJ)": 0.28, "rev-vdW-DF2": 0.22, "RPBE": 0.26, "ωB97M-V": 0.29}, "agreement": "The slab's 4 methods with dispersion span 0.07 eV, or 30% of r²SCAN+rVV10's value.", "zero_point_term_to_add_eV": {"r²SCAN+rVV10": -0.08}}, {"quantity": "saddle's energy from the gas", "definition": "The energy of the saddle less that of the reactants apart. It's negative where the saddle lies below the gas's level.", "eV": {"r²SCAN+rVV10": -1.41, "HSE06-D3(BJ)": -1.23, "rev-vdW-DF2": -0.96, "RPBE": 1.59, "ωB97M-V": -1.31}, "agreement": "The slab's 4 methods with dispersion agree on the sign, and span 0.45 eV, or 32% of r²SCAN+rVV10's value. RPBE, without dispersion, has the opposite sign to r²SCAN+rVV10."}, {"quantity": "largest rise", "definition": "Each method's own largest rise from one state to a later one, between the reactants and the products, among the states that it calculated. In r²SCAN+rVV10 it's from the adsorbed complex to the products apart.", "eV": {"r²SCAN+rVV10": 1.59, "HSE06-D3(BJ)": 1.43, "rev-vdW-DF2": 1.29, "RPBE": 1.59, "ωB97M-V": 1.59}, "agreement": "The slab's 4 methods with dispersion span 0.30 eV, or 19% of r²SCAN+rVV10's value."}, {"quantity": "adsorption energy", "definition": "The energy of the adsorbed complex less that of the reactants apart. It's negative where the gas binds, before it reacts. Only places near the reacting sites were searched.", "eV": {"r²SCAN+rVV10": -1.65, "HSE06-D3(BJ)": -1.51, "rev-vdW-DF2": -1.18, "RPBE": 1.33, "ωB97M-V": -1.61}, "agreement": "The slab's 4 methods with dispersion agree on the sign, and span 0.47 eV, or 28% of r²SCAN+rVV10's value. RPBE, without dispersion, has the opposite sign to r²SCAN+rVV10."}, {"quantity": "reaction energy", "definition": "The energy of the products apart less that of the reactants apart. It's negative where the step releases energy. The surface after was relaxed from this path's end, and may not be in its lowest form.", "eV": {"r²SCAN+rVV10": -0.06, "HSE06-D3(BJ)": -0.08, "rev-vdW-DF2": 0.11, "RPBE": 1.1, "ωB97M-V": -0.01}, "agreement": "The slab's 4 methods with dispersion disagree on the sign, and span 0.19 eV. RPBE, without dispersion, has the opposite sign to r²SCAN+rVV10."}, {"quantity": "reaction energy to the lowest product found", "definition": "The same equation's energy, to the lowest product of a separate search over sites and conformers, which a learned potential proposed and DFT relaxed. No path to that product was calculated. This case's series take this value. Its route or site, before it relaxed: at an OH bonded to one Zn, with that group's own hydrogen. In it O164 is bonded to Ti177 and Zn149; Ti177 is bonded to O164, O181, O214 and O203.", "eV": {"r²SCAN+rVV10": -0.91, "HSE06-D3(BJ)": -1.02, "rev-vdW-DF2": -0.7, "RPBE": 0.42, "ωB97M-V": -0.93}, "agreement": "The slab's 4 methods with dispersion agree on the sign, and span 0.32 eV, or 35% of r²SCAN+rVV10's value. RPBE, without dispersion, has the opposite sign to r²SCAN+rVV10."}, {"quantity": "reaction energy before anything leaves", "definition": "The energy of the path's end less that of the reactants apart.", "eV": {"r²SCAN+rVV10": -1.41, "HSE06-D3(BJ)": -1.23, "rev-vdW-DF2": -0.96, "RPBE": 1.57, "ωB97M-V": -1.32}, "agreement": "The slab's 4 methods with dispersion agree on the sign, and span 0.45 eV, or 32% of r²SCAN+rVV10's value. RPBE, without dispersion, has the opposite sign to r²SCAN+rVV10."}, {"quantity": "desorption energy of what leaves", "definition": "The energy of the products apart less that of the path's end. It includes the surface's relaxation afterwards, and no barrier to it was searched for.", "eV": {"r²SCAN+rVV10": 1.36, "HSE06-D3(BJ)": 1.15, "rev-vdW-DF2": 1.07, "RPBE": -0.48, "ωB97M-V": 1.31}, "agreement": "The slab's 4 methods with dispersion agree on the sign, and span 0.29 eV, or 21% of r²SCAN+rVV10's value. RPBE, without dispersion, has the opposite sign to r²SCAN+rVV10."}], "notes": ["No rate is given, since the barrier or the vibrations that were calculated don't support one."], "states": {"about": "All of these are r²SCAN+rVV10's, unless a key names another method. An atom's number is its place in the cell, and a bonded neighbour is any atom within about 1.3 times the sum of the covalent radii, which at a saddle can be a mere contact. Energies count from the surface before the step, with any arriving gas far away. An imaginary wavenumber is from DFT's curvature along a direction that the optimiser's model gave, so its size is a lower limit. Stiff vibrations are the harmonic ones above 1300 cm⁻¹, of the atoms around the reacting bonds alone. A slab's gap and edges are those of the whole thin slab at its k-points, surface states and underside included, so they aren't the material's own. Where a molecule has no bound empty level, its LUMO is a state of its box. The dipole is the whole cell's, and is positive where its positive end is on top.", "in_order": [{"state": "the surface before the step", "is": "a minimum", "lengths_Å": {"O137–H154": 0.99}, "stiff_vibrations_per_cm": [3182, 3837], "bonded_neighbours_Å": {"O137": "H154 0.99, Zn150 2.01, Zn134 2.03, Zn126 2.04", "H154": "O137 0.99", "O164": "H173 0.96, Zn149 1.93"}, "bader_charges_e": {"O137": -1.29, "H154": 0.63, "O164": -1.25}, "gap_eV": {"r²SCAN+rVV10": 1.8, "HSE06-D3(BJ)": 3.14}, "band_edges_from_the_vacuum_eV": {"r²SCAN+rVV10": {"highest_filled": -5.87, "lowest_empty": -4.07}, "HSE06-D3(BJ)": {"highest_filled": -6.81, "lowest_empty": -3.67}}, "dipole_e_Å": -0.04}, {"state": "the arriving gas", "is": "a molecule of TiC₁₂H₂₈O₄", "lengths_Å": {"Ti177–O192": 1.8}, "stiff_vibrations_per_cm": [1306, 1348, 2973], "bonded_neighbours_Å": {"Ti177": "O181 1.80, O192 1.80, O203 1.81, O214 1.81", "O192": "C190 1.41, Ti177 1.80"}, "bader_charges_e": {"Ti177": 2.26, "O192": -1.17}, "homo_lumo_gap_eV": {"r²SCAN+rVV10": 4.69, "HSE06-D3(BJ)": 5.96}}, {"state": "the adsorbed complex", "is": "a minimum off the path, the lowest that was found with the gas whole, which may lie at another site", "energy_eV": -1.65, "lengths_Å": {"Ti177–O192": 1.84, "Ti177–O164": 2.03, "O214–H169": 1.53}, "stiff_vibrations_per_cm": [1304, 1347, 2956, 2999, 3656], "bonded_neighbours_Å": {"O164": "H173 0.97, Zn149 1.94, Ti177 2.03", "H169": "O162 1.02", "Ti177": "O203 1.78, O192 1.84, O214 1.92, O181 1.94, O164 2.03", "O192": "C190 1.42, Ti177 1.84", "O214": "C212 1.42, Ti177 1.92"}, "bader_charges_e": {"O164": -1.24, "H169": 0.65, "Ti177": 2.31, "O192": -1.14, "O214": -1.19, "sum over the atoms from the gas": -0.04}, "gap_eV": {"r²SCAN+rVV10": 1.81, "HSE06-D3(BJ)": 3.15}, "dipole_e_Å": 0.07}, {"state": "the path's start", "is": "a minimum", "energy_eV": -1.53, "lengths_Å": {"H154–O192": 1.6, "Ti177–O164": 2.04, "O137–H154": 1.02, "Ti177–O192": 1.96}}, {"state": "the saddle", "is": "a saddle", "energy_eV": -1.41, "lengths_Å": {"H154–O192": 1.12, "Ti177–O164": 2.01, "O137–H154": 1.34, "Ti177–O192": 2.07}, "angles_deg": {"O137–H154–O192": 178, "Ti177–O192–H154": 108, "O192–Ti177–O164": 77}, "imaginary_wavenumber_per_cm": 84, "stiff_vibrations_per_cm": [1308, 1367, 1625, 3007, 3637], "bonded_neighbours_Å": {"O137": "Zn150 1.95, Zn134 1.97, Zn126 1.98", "H154": "O192 1.12", "O164": "H173 0.97, Zn149 1.96, Ti177 2.01", "Ti177": "O203 1.78, O214 1.80, O181 1.88, O164 2.01, O192 2.07", "O192": "H154 1.12, C190 1.44, Ti177 2.07"}, "bader_charges_e": {"O137": -1.28, "H154": 0.64, "O164": -1.24, "Ti177": 2.31, "O192": -1.22}, "gap_eV": {"r²SCAN+rVV10": 1.79, "HSE06-D3(BJ)": 3.13}, "dipole_e_Å": 0.46}, {"state": "the path's end", "is": "a minimum", "energy_eV": -1.41, "lengths_Å": {"H154–O192": 1.09, "Ti177–O164": 2.0, "O137–H154": 1.4, "Ti177–O192": 2.09}, "stiff_vibrations_per_cm": [1305, 1341, 1478, 1763, 3020, 3634], "bonded_neighbours_Å": {"O137": "Zn150 1.95, Zn134 1.96, Zn126 1.97", "H154": "O192 1.09", "O164": "H173 0.97, Zn149 1.96, Ti177 2.00", "Ti177": "O203 1.78, O214 1.80, O181 1.87, O164 2.00, O192 2.09", "O192": "H154 1.09, C190 1.44, Ti177 2.09"}, "bader_charges_e": {"O137": -1.28, "H154": 0.64, "O164": -1.24, "Ti177": 2.31, "O192": -1.22}, "gap_eV": {"r²SCAN+rVV10": 1.79, "HSE06-D3(BJ)": 3.13}, "dipole_e_Å": 0.49}, {"state": "the surface after the step", "is": "a minimum", "lengths_Å": {"Ti177–O164": 1.88}, "stiff_vibrations_per_cm": [3386], "bonded_neighbours_Å": {"O137": "Zn150 1.90, Zn126 1.90, Zn134 1.91", "O164": "H173 0.98, Ti177 1.88, Zn149 2.02", "Ti177": "O214 1.76, O203 1.78, O181 1.81, O164 1.88"}, "bader_charges_e": {"O137": -1.27, "O164": -1.25, "Ti177": 2.27}, "gap_eV": {"r²SCAN+rVV10": 1.75, "HSE06-D3(BJ)": 3.08}, "band_edges_from_the_vacuum_eV": {"r²SCAN+rVV10": {"highest_filled": -4.72, "lowest_empty": -2.97}, "HSE06-D3(BJ)": {"highest_filled": -5.63, "lowest_empty": -2.55}}, "dipole_e_Å": 0.78}, {"state": "the leaving gas", "is": "a molecule of C₃H₈O", "lengths_Å": {"H154–O192": 0.96}, "stiff_vibrations_per_cm": [1338, 1391, 2952, 3809], "bonded_neighbours_Å": {"H154": "O192 0.96", "O192": "H154 0.96, C190 1.43"}, "bader_charges_e": {"H154": 0.55, "O192": -1.11}, "homo_lumo_gap_eV": {"r²SCAN+rVV10": 6.3, "HSE06-D3(BJ)": 6.88}}]}, "structures": {"about": "Positions in Å of the reacting groups and the atoms that hold them, with the vacuum along +z. The slab is periodic in its plane, so two bonded atoms may be printed a cell apart. The minima and saddles are r²SCAN+rVV10's.", "the path's start": "Zn126 3.25 5.18 16.87; Zn134 -0.06 5.17 16.79; O137 1.57 4.46 17.74; Zn149 1.61 7.75 17.79; Zn150 1.63 2.46 17.72; H154 1.36 4.65 18.72; O164 1.23 7.23 19.62; H173 0.32 6.91 19.62; Ti177 2.08 6.06 21.07; C178 2.42 9.45 21.89; C179 3.46 8.85 20.97; C180 4.87 9.30 21.35; O181 3.43 7.43 21.02; H182 1.42 9.14 21.60; H183 2.61 9.13 22.92; H184 2.47 10.54 21.85; H185 3.25 9.17 19.94; H186 5.10 8.94 22.35; H187 5.61 8.90 20.65; H188 4.94 10.39 21.33; C189 0.90 3.00 21.88; C190 0.13 3.71 20.77; C191 -1.24 4.13 21.28; O192 0.84 4.81 20.22; H193 0.39 2.07 22.16; H194 1.92 2.78 21.57; H195 0.97 3.63 22.77; H196 -0.03 2.99 19.95; H197 -1.89 4.44 20.45; H198 -1.72 3.30 21.80; H199 -1.14 4.98 21.97; C200 0.22 7.47 24.47; C201 0.99 6.25 23.98; C202 2.31 6.06 24.70; O203 1.20 6.37 22.59; H204 -0.03 7.36 25.53; H205 0.82 8.37 24.34; H206 -0.70 7.59 23.90; H207 0.36 5.36 24.14; H208 2.96 6.92 24.53; H209 2.82 5.17 24.32; H210 2.16 5.94 25.77; C211 4.57 3.00 22.27; C212 4.69 4.33 21.55; C213 5.52 5.33 22.35; O214 3.39 4.83 21.29; H215 5.57 2.59 22.47; H216 4.03 2.28 21.68; H217 4.06 3.14 23.23; H218 5.17 4.16 20.57; H219 6.53 4.93 22.49; H220 5.58 6.29 21.84; H221 5.07 5.49 23.33", "the saddle": "Zn126 3.18 5.14 16.91; Zn134 0.00 5.14 16.82; O137 1.56 4.47 17.81; Zn149 1.61 7.75 17.75; Zn150 1.63 2.52 17.72; H154 1.15 4.63 19.08; O164 1.23 7.25 19.61; H173 0.30 6.98 19.62; Ti177 2.09 6.14 21.05; C178 2.42 9.53 21.92; C179 3.46 8.90 21.00; C180 4.87 9.33 21.38; O181 3.40 7.49 21.07; H182 1.41 9.23 21.63; H183 2.60 9.22 22.95; H184 2.49 10.62 21.87; H185 3.25 9.21 19.97; H186 5.10 8.99 22.39; H187 5.60 8.90 20.69; H188 4.97 10.42 21.33; C189 0.87 3.02 21.81; C190 0.09 3.68 20.70; C191 -1.28 4.12 21.18; O192 0.80 4.80 20.13; H193 0.37 2.10 22.12; H194 1.89 2.80 21.50; H195 0.93 3.67 22.68; H196 -0.05 2.96 19.88; H197 -1.93 4.39 20.35; H198 -1.75 3.30 21.73; H199 -1.18 4.98 21.85; C200 0.15 7.49 24.40; C201 0.91 6.26 23.92; C202 2.24 6.07 24.63; O203 1.13 6.38 22.53; H204 -0.10 7.39 25.45; H205 0.75 8.38 24.26; H206 -0.77 7.60 23.83; H207 0.29 5.37 24.08; H208 2.88 6.94 24.45; H209 2.75 5.18 24.26; H210 2.09 5.97 25.71; C211 4.50 3.01 22.21; C212 4.64 4.34 21.49; C213 5.49 5.31 22.30; O214 3.36 4.88 21.23; H215 5.49 2.59 22.41; H216 3.95 2.30 21.61; H217 3.98 3.15 23.17; H218 5.12 4.16 20.52; H219 6.49 4.90 22.44; H220 5.58 6.28 21.80; H221 5.04 5.48 23.28", "the path's end": "Zn126 3.18 5.14 16.91; Zn134 0.00 5.14 16.83; O137 1.56 4.47 17.81; Zn149 1.61 7.75 17.75; Zn150 1.63 2.53 17.72; H154 1.13 4.63 19.13; O164 1.23 7.25 19.61; H173 0.30 6.98 19.62; Ti177 2.09 6.16 21.05; C178 2.43 9.55 21.92; C179 3.46 8.91 21.01; C180 4.88 9.34 21.38; O181 3.40 7.50 21.08; H182 1.42 9.25 21.64; H183 2.61 9.24 22.95; H184 2.50 10.64 21.87; H185 3.26 9.22 19.97; H186 5.11 8.99 22.39; H187 5.61 8.90 20.69; H188 4.98 10.42 21.33; C189 0.87 3.02 21.82; C190 0.07 3.68 20.71; C191 -1.30 4.12 21.19; O192 0.79 4.80 20.15; H193 0.37 2.09 22.13; H194 1.88 2.80 21.51; H195 0.92 3.67 22.70; H196 -0.06 2.96 19.89; H197 -1.94 4.39 20.36; H198 -1.77 3.30 21.74; H199 -1.20 4.98 21.86; C200 0.17 7.50 24.41; C201 0.91 6.27 23.92; C202 2.23 6.05 24.64; O203 1.13 6.39 22.53; H204 -0.09 7.40 25.46; H205 0.79 8.39 24.28; H206 -0.75 7.64 23.84; H207 0.27 5.39 24.07; H208 2.89 6.91 24.46; H209 2.72 5.15 24.26; H210 2.08 5.95 25.71; C211 4.50 3.02 22.22; C212 4.64 4.35 21.49; C213 5.48 5.33 22.30; O214 3.35 4.88 21.23; H215 5.49 2.61 22.42; H216 3.95 2.30 21.62; H217 3.98 3.17 23.17; H218 5.12 4.17 20.52; H219 6.48 4.92 22.45; H220 5.57 6.29 21.80; H221 5.03 5.50 23.28"}, "notes_on_the_results": {"doubts": ["In the saddle the molecule comes within 2.5 Å of its periodic image, so the values are those of a crowded layer.", "This path's product lies 0.9 eV above the lowest that was found in r²SCAN+rVV10, so the rise to it is this path's alone, and the step's may be far lower."]}, "run_times": ["search for the step's paths with the learned potential PET-MAD and D3(BJ) (221 atoms): 10,762 s on 16 vCPUs (Intel Xeon).", "first guesses at the step's saddles with the learned potential PET-MAD and D3(BJ) (221 atoms): 1,031 s on 16 vCPUs (AMD EPYC).", "searches for saddles and their ends with a learned potential, and not DFT, 3 runs (221 atoms): 57 to 581 s each on one shared H100.", "turning groups about their bonds, with no energies: 6 s on 4 vCPUs (AMD EPYC).", "relaxations with a learned potential, and not DFT, 2 runs (209 to 221 atoms): 68 to 76 s each on one shared H100.", "checks of the proposed structures with the learned potential PET-MAD and D3(BJ), 2 runs (221 atoms): 140 to 611 s each on 8 vCPUs (AMD EPYC, Intel Xeon).", "r²SCAN+rVV10 relaxation in our DFT code, with the learned potential PET-MAD choosing the steps, 10 runs (176 to 221 atoms): 65 to 757 s each on 16 vCPUs (AMD EPYC, Intel Xeon).", "r²SCAN+rVV10 single point in our DFT code, with a search for lower electronic states, 13 runs (176 to 221 atoms): 91 to 428 s each on 16 vCPUs (AMD EPYC, AMD EPYC 9R45, Intel Xeon, Intel Xeon Platinum 8488C).", "r²SCAN+rVV10 relaxation of a molecule in our DFT code, with the learned potential PET-MAD choosing the steps (45 atoms): 53 s on 16 vCPUs (AMD EPYC).", "r²SCAN+rVV10 single point of a molecule in our DFT code, with a search for lower electronic states (45 atoms): 74 s on 16 vCPUs (AMD EPYC).", "r²SCAN+rVV10 search for saddles and their ends in our DFT code, with the learned potential PET-MAD choosing the steps (221 atoms): 2,220 s on 16 vCPUs (AMD EPYC).", "search for the lowest product with the learned potential PET-MAD and D3(BJ) (221 atoms): 1,209 s on 16 vCPUs (AMD EPYC).", "r²SCAN+rVV10 relaxation of a molecule in our DFT code, with the learned potential PET-MAD choosing the steps, 2 runs (12 atoms): 27 to 38 s each on 8 vCPUs (AMD EPYC).", "r²SCAN+rVV10 single point of a molecule in our DFT code, with a search for lower electronic states, 2 runs (12 atoms): 38 to 80 s each on 8 vCPUs (AMD EPYC, Intel Xeon).", "rev-vdW-DF2 single point in our DFT code, with a search for lower electronic states, 2 runs (176 to 209 atoms): 49 to 78 s each on 16 vCPUs (AMD EPYC).", "RPBE single point in our DFT code, with a search for lower electronic states, 2 runs (176 to 209 atoms): 50 to 129 s each on 16 vCPUs (AMD EPYC, Intel Xeon).", "HSE06-D3(BJ) single point in our DFT code, with a search for lower electronic states, 2 runs (176 to 209 atoms): 20 to 21 s each on one H100.", "ωB97M-V single point in our DFT code, with a search for lower electronic states, 2 runs (176 to 209 atoms): 39 to 41 s each on one H100.", "rev-vdW-DF2 single point of a molecule in our DFT code, with a search for lower electronic states (45 atoms): 37 s on 16 vCPUs (AMD EPYC).", "RPBE single point of a molecule in our DFT code, with a search for lower electronic states (45 atoms): 30 s on 16 vCPUs (AMD EPYC).", "HSE06-D3(BJ) single point of a molecule in our DFT code, with a search for lower electronic states (45 atoms): 26 s on one H200.", "ωB97M-V single point of a molecule in our DFT code, with a search for lower electronic states (45 atoms): 27 s on one H200.", "rev-vdW-DF2 single point of a molecule in our DFT code, with a search for lower electronic states (12 atoms): 68 s on 8 vCPUs (Intel Xeon).", "RPBE single point of a molecule in our DFT code, with a search for lower electronic states (12 atoms): 19 s on 8 vCPUs (Intel Xeon).", "HSE06-D3(BJ) single point of a molecule in our DFT code, with a search for lower electronic states (12 atoms): 42 s on 8 vCPUs (Intel Xeon).", "ωB97M-V single point of a molecule in our DFT code, with a search for lower electronic states (12 atoms): 155 s on 8 vCPUs (Intel Xeon).", "rev-vdW-DF2 single points on 4 structures in our DFT code, with a search for lower electronic states (221 atoms): 285 s on 16 vCPUs (AMD EPYC).", "RPBE single points on 4 structures in our DFT code, with a search for lower electronic states (221 atoms): 310 s on 16 vCPUs (Intel Xeon).", "HSE06-D3(BJ) single points on 4 structures in our DFT code, with a search for lower electronic states (221 atoms): 74 s on one H100.", "ωB97M-V single points on 4 structures in our DFT code, with a search for lower electronic states (221 atoms): 163 s on one H100.", "r²SCAN+rVV10 force constants by finite differences in our DFT code, 6 runs (45 to 221 atoms): 291 to 1,656 s each on 16 vCPUs (AMD EPYC, Intel Xeon).", "r²SCAN+rVV10 force constants by finite differences in our DFT code (12 atoms): 144 s on 8 vCPUs (Intel Xeon)."]}